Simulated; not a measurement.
{"formula": "Ti3SiN", "space_group": "Cmcm", "property": "surface energy and work function", "of": {"face": "(0 1 0)", "termination": "half a plane of Si, with half a plane of Si at 0.09 Å and 2 Ti at 1.29 Å beneath it as cut"}, "method": {"name": "r²SCAN on a slab", "program": "dft", "known_error": "In our r²SCAN tests, work functions were 0.2 eV too low on average and up to 0.7 (37 faces of 16 crystals), and five elements' mean surface energies within 21% of measurement; compounds' are untested."}, "notes": ["The surface stress is rough: in our test on one face of a metal, it went from 0.8 to 1.9 N/m with the mesh and the thickness.", "The cut isn't flat, but goes round some atoms.", "The cut breaks 35.9 Ti–Si (2.56 to 3.16 Å) and 15.9 Ti–Ti (3.04 Å) bonds per nm², for the two new faces together.", "The slab is bare and stoichiometric. A learned potential (PET-OMat) chose its cut and starting positions, from which r²SCAN relaxed it. A reconstruction may have been missed, and no other thickness was tried."], "values": {"surface_energy_J_per_m2": 2.48, "work_function_eV": 4.82, "tensile_surface_stress_averaged_over_directions_N_per_m": 0.7, "outer_atoms_move_out_from_slab_middle_A": {"Si": -0.1}}, "structure": {"cell": {"a": 3.123, "b": 10.369, "c": 8.037}, "sites": [["Ti", "4c", 0, 0.0503, 0.25], ["Ti", "8f", 0, 0.37, 0.0483], ["Si", "4c", 0, 0.7458, 0.25], ["N", "4a", 0, 0, 0]], "relaxed_in": "r²SCAN", "starting_structure": "a calculated one, made by putting other elements into a structure from the Materials Project or the Crystallography Open Database and relaxing it with the learned potential PET-OMat", "slab": {"atoms": 60, "thickness_A": 15.6, "surface_cell": {"a": 6.25, "b": 8.04, "gamma": 90.0}}}, "ground_state": {"method": "r²SCAN", "program": "dft", "energy_above_hull_meV_per_atom": 0, "magnetic_order": "none"}, "notes_on_the_results": {"notes": ["Another cut of this face gives 2.57 J/m²."]}, "run_times": {"this_property": ["The learned potential PET-OMat, first guess at the structure, which DFT may not use (10 atoms): 6 s on 4 vCPUs (AMD EPYC).", "The learned potential PET-OMat, screening and relaxations of candidate slabs, 3 runs (at most 112 atoms): from 28 s (1 face) to 4.5 min (14 faces) on 16 vCPUs (AMD EPYC), summing to 6.1 min.", "r²SCAN relaxation in a fixed cell (50 atoms, 30 k-points, cell with vacuum, 5 steps): 4 s on one H100 GPU.", "r²SCAN single point (50 atoms, 56 k-points, cell with vacuum): 45 s on 16 vCPUs (AMD EPYC).", "r²SCAN single point, 2 runs (10 atoms): 43 s (1,568 k-points) and 46 s (1,620 k-points) on 4 vCPUs (Intel Xeon 6975P-C).", "r²SCAN relaxation in a fixed cell, 3 runs (cell with vacuum, 5 steps): from 32 s (30 atoms, 60 k-points) to 1.9 min (60 atoms, 30 k-points) on 16 vCPUs (Intel Xeon), summing to 3.8 min.", "r²SCAN single point, 5 runs: from 12 s (10 atoms, 1,638 k-points) to 66 s (60 atoms, 63 k-points, cell with vacuum) on 16 vCPUs, summing to 3.3 min.", "Together these used 3.8 vCPU-hours and 4 s of an H100.", "These runs were for 4 cuts of its faces together."]}}